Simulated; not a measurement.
{"material": "amorphous Mg₁O₀.₇₃N₀.₁₈ on monolayer WSe₂", "family": "amorphous insulators on monolayer channels", "design": {"channel": "WSe2", "host": "Mg", "guest": null, "share": 0.3, "nitrogen": 0.2}, "what": "one periodic stack of amorphous Mg₁O₀.₇₃N₀.₁₈ and monolayer WSe₂, with two interfaces", "formula": "Mg84W12H8N16O64Se24", "method": "A stack is periodic, with one perfect trigonal prismatic sheet of 12 formula units between the two faces of a film of the insulator. The film was melted and quenched alone by the learned potential PET-MAD, with every mass set to 25 u, and four hydrogens on each face, which extra anions balance (two H₂O in an oxide). Restraints kept it within 21 Å, the anions apart, and each hydrogen on an anion near its face. That potential, with D3's dispersion, laid the sheet on the film and set the stack's height. Then r²SCAN+rVV10 relaxed its atoms for up to about eight steps at Γ, and r²SCAN at one other k-point lined up the sheet and the film's middle by the potentials at their atoms. The insulator's edges are medians over 6 cells of the glass alone, which PET-MAD quenched and r²SCAN relaxed. They are from PBE0 with 1/ε∞ of exact exchange, in one snapshot of PET-MAD's zero-point and 300 K vibrations. The sheet is cut from the 2H crystal, as r²SCAN+rVV10 relaxes that. Its edges are the free sheet's in HSE06, each moved as spin–orbit coupling moves r²SCAN's. The code is our DFT code, but for the crystal, the spin–orbit shifts and the glass's ε∞, which are VASP's.", "check_against_measurements": {"summary": "This method failed its check, against 20 barriers for holes by photoemission on MoS₂ and WS₂ of one or more layers. A change of insulator was 1.31 eV off (root mean square), where 0.5 was allowed and predicting no change gives 1.28. The values were 1.0 eV off, and the worst, one each of TiO₂ and ZnO, 2.5 eV. Three changes of channel on silica were 0.95 eV off, against 0.57. Six conduction edges by internal photoemission were from 0.4 eV too low to 1.4 eV too high. These figures are from before hydrogen was tethered to the anions in the melt. The channel's gap, which the barrier for electrons subtracts, is unchecked, as are the density, the permittivity and the bonds.", "properties": {}}, "caveats": ["The barriers rest on the dipoles of the film's faces, which the potential and the assumed amount of hydrogen set, and the standard errors leave that out. The potential feels no long-range field, and nothing keeps a film unpolarised. So a stack's barriers are for the film's middle, between faces whose own can differ by 2 eV. An insulator that is grown on a sheet may meet it quite differently, and its screening of the sheet's gap isn't included.", "A stack has a gap if r²SCAN gives it over 0.3 eV at its one k-point. The others are averaged in, and the mean is unsound if they are the majority.", "By our own rule, a cell is partly crystallised if its cations' strongest Bragg peak is over half a perfect crystal's. Glassy ones have 0.15 to 0.4 of it, and some lie between.", "The hybrid's gaps of these glasses can miss those of real films by about 2 eV either way. Silica's is 9.9 eV against a measured 8.9 (Afanas'ev and Stesmans, 2000).", "The quick quench leaves defects in some films, such as molecules of water, or silicon with under four anions."], "this_stack": {"electron_barrier_ev": 1.226, "hole_barrier_ev": 0.829, "r2scan_gap_at_one_k_point_ev": 0.857}, "mean_of_all_stacks": {"electron_barrier_ev": 1.751, "hole_barrier_ev": 0.305, "percent_with_a_gap": 93.75}, "partly_crystallised": false, "strongest_bragg_peak_of_the_cations": 0.367, "closest_pair_across_without_hydrogen": {"atoms": "Se–Mg", "angstrom": 2.62}, "hydrogens_on_no_anion": 0, "quench_ps": 15.6, "structure_from_learned_potential": {"lattice_angstrom": [[11.424, 0.0, 0.0], [-5.712, 9.894, 0.0], [0.0, 0.0, 26.668]], "sites_fractional": [["W", 0.1503, 0.6673, 0.0577], ["Se", 0.8173, 0.3343, 0.9994], ["Se", 0.8178, 0.3339, 0.1226], ["W", 0.3176, 0.0029, 0.0576], ["Se", 0.9823, 0.667, 0.9969], ["Se", 0.9869, 0.6707, 0.1213], ["W", 0.1516, 0.1689, 0.0585], ["Se", 0.8173, 0.8347, 0.9978], ["Se", 0.8184, 0.8382, 0.1189], ["W", 0.3182, 0.502, 0.0585], ["Se", 0.9865, 0.1714, 0.9959], ["Se", 0.9858, 0.1684, 0.1216], ["W", 0.4846, 0.835, 0.0573], ["Se", 0.15, 0.4998, 0.996], ["Se", 0.1531, 0.504, 0.1212], ["W", 0.4848, 0.3346, 0.0598], ["Se", 0.151, 0.0027, 0.9953], ["Se", 0.152, 0.0023, 0.1209], ["W", 0.6495, 0.6664, 0.0592], ["Se", 0.3198, 0.3354, 0.9966], ["Se", 0.3172, 0.3354, 0.1213], ["W", 0.8202, 0.006, 0.058], ["Se", 0.4856, 0.6677, 0.9957], ["Se", 0.4842, 0.6702, 0.121], ["W", 0.65, 0.1678, 0.0596], ["Se", 0.3174, 0.8348, 0.9951], ["Se", 0.3162, 0.8348, 0.1181], ["W", 0.8177, 0.5019, 0.0606], ["Se", 0.4864, 0.1707, 0.9963], ["Se", 0.4824, 0.1658, 0.1217], ["W", 0.9869, 0.8365, 0.0584], ["Se", 0.6521, 0.5004, 0.9972], ["Se", 0.6504, 0.5017, 0.1227], ["W", 0.9859, 0.3352, 0.0599], ["Se", 0.6523, 0.0035, 0.9956], ["Se", 0.6516, 0.0006, 0.12], ["O", 0.2589, 0.372, 0.5183], ["Mg", 0.1523, 0.5526, 0.2899], ["O", 0.0394, 0.067, 0.7195], ["Mg", 0.5464, 0.5723, 0.437], ["O", 0.5323, 0.3577, 0.844], ["O", 0.4347, 0.7403, 0.7603], ["Mg", 0.7963, 0.3472, 0.2875], ["Mg", 0.2844, 0.8113, 0.5365], ["Mg", 0.6988, 0.5924, 0.5308], ["Mg", 0.3682, 0.0304, 0.759], ["O", 0.9897, 0.3147, 0.584], ["O", 0.6558, 0.8516, 0.3043], ["Mg", 0.7431, 0.8571, 0.4819], ["O", 0.2086, 0.6788, 0.8223], ["Mg", 0.4237, 0.5121, 0.5511], ["O", 0.256, 0.6651, 0.4926], ["Mg", 0.4582, 0.3099, 0.4211], ["Mg", 0.9069, 0.927, 0.5739], ["O", 0.5625, 0.6672, 0.503], ["Mg", 0.4673, 0.7781, 0.2849], ["O", 0.1816, 0.1988, 0.8202], ["Mg", 0.6343, 0.0864, 0.5037], ["Mg", 0.824, 0.6283, 0.7843], ["Mg", 0.8799, 0.7265, 0.6456], ["Mg", 0.7033, 0.3945, 0.6038], ["O", 0.9611, 0.6819, 0.4205], ["N", 0.8808, 0.272, 0.6937], ["Mg", 0.7262, 0.0508, 0.3092], ["Mg", 0.7666, 0.0665, 0.8603], ["Mg", 0.2437, 0.8711, 0.3347], ["N", 0.1918, 0.8617, 0.7325], ["O", 0.9748, 0.3994, 0.3111], ["Mg", 0.0353, 0.4466, 0.6409], ["O", 0.5401, 0.1611, 0.4574], ["Mg", 0.4528, 0.7545, 0.4882], ["Mg", 0.9985, 0.3778, 0.4167], ["Mg", 0.0604, 0.4, 0.7381], ["O", 0.5397, 0.2933, 0.3608], ["O", 0.1616, 0.8624, 0.5032], ["O", 0.7097, 0.7096, 0.6334], ["Mg", 0.6535, 0.2236, 0.3927], ["O", 0.7907, 0.5158, 0.2947], ["Mg", 0.1698, 0.826, 0.8183], ["O", 0.6808, 0.064, 0.3829], ["O", 0.2698, 0.165, 0.4305], ["Mg", 0.0075, 0.5463, 0.8344], ["Mg", 0.986, 0.0659, 0.8243], ["N", 0.5504, 0.4265, 0.5718], ["Mg", 0.4346, 0.2307, 0.6819], ["O", 0.6876, 0.1796, 0.8497], ["O", 0.6107, 0.4469, 0.4643], ["Mg", 0.5555, 0.2875, 0.5152], ["O", 0.909, 0.5489, 0.6391], ["O", 0.7107, 0.888, 0.7178], ["Mg", 0.8717, 0.0808, 0.7234], ["Mg", 0.2213, 0.2018, 0.4956], ["Mg", 0.6931, 0.8219, 0.7964], ["O", 0.1392, 0.5604, 0.3946], ["O", 0.4224, 0.8941, 0.3228], ["O", 0.4797, 0.9184, 0.53], ["Mg", 0.8798, 0.7779, 0.3843], ["Mg", 0.0348, 0.2617, 0.3104], ["Mg", 0.4352, 0.5662, 0.7608], ["Mg", 0.5597, 0.5436, 0.8521], ["Mg", 0.2975, 0.4493, 0.6717], ["O", 0.9947, 0.3539, 0.4883], ["O", 0.9188, 0.0769, 0.2903], ["O", 0.2158, 0.7735, 0.6037], ["Mg", 0.8296, 0.8808, 0.2784], ["O", 0.0988, 0.6917, 0.3058], ["Mg", 0.1633, 0.9877, 0.5541], ["N", 0.2766, 0.5238, 0.5994], ["N", 0.8764, 0.5569, 0.527], ["O", 0.3388, 0.1405, 0.528], ["O", 0.2234, 0.2499, 0.3178], ["N", 0.6872, 0.2219, 0.567], ["Mg", 0.3248, 0.5873, 0.3846], ["Mg", 0.4651, 0.029, 0.2711], ["O", 0.8324, 0.0182, 0.6132], ["O", 0.1675, 0.4046, 0.2485], ["N", 0.3362, 0.0102, 0.8366], ["N", 0.8793, 0.4647, 0.8929], ["O", 0.3384, 0.5961, 0.3104], ["Mg", 0.3991, 0.7147, 0.8361], ["Mg", 0.3246, 0.0324, 0.4585], ["Mg", 0.3551, 0.2019, 0.8309], ["Mg", 0.7451, 0.2137, 0.7755], ["N", 0.1506, 0.5749, 0.6957], ["O", 0.8133, 0.8916, 0.4135], ["O", 0.9731, 0.863, 0.3216], ["O", 0.8314, 0.3907, 0.4009], ["Mg", 0.7043, 0.3553, 0.8533], ["N", 0.7808, 0.4226, 0.7771], ["N", 0.6324, 0.6073, 0.7795], ["O", 0.3846, 0.5357, 0.8378], ["Mg", 0.671, 0.8618, 0.6413], ["O", 0.2924, 0.0441, 0.2946], ["Mg", 0.6845, 0.8324, 0.9058], ["O", 0.8677, 0.1321, 0.7948], ["O", 0.2385, 0.3991, 0.7449], ["N", 0.8186, 0.7323, 0.2322], ["O", 0.0207, 0.2306, 0.3902], ["Mg", 0.0138, 0.8917, 0.7431], ["Mg", 0.9466, 0.18, 0.5239], ["Mg", 0.1732, 0.4849, 0.5219], ["Mg", 0.3353, 0.4358, 0.2835], ["O", 0.5035, 0.8762, 0.6468], ["O", 0.8954, 0.8802, 0.7981], ["Mg", 0.975, 0.5494, 0.3576], ["N", 0.4527, 0.8783, 0.2234], ["O", 0.657, 0.1654, 0.2816], ["Mg", 0.5836, 0.4007, 0.7694], ["Mg", 0.0222, 0.674, 0.5826], ["O", 0.4842, 0.5653, 0.6895], ["O", 0.0639, 0.0997, 0.5415], ["Mg", 0.3976, 0.2378, 0.3096], ["Mg", 0.9684, 0.7483, 0.4902], ["O", 0.6218, 0.3828, 0.6733], ["Mg", 0.8068, 0.5023, 0.4497], ["O", 0.2979, 0.8915, 0.4094], ["Mg", 0.6491, 0.7934, 0.372], ["N", 0.588, 0.878, 0.8526], ["Mg", 0.0842, 0.0731, 0.65], ["Mg", 0.5123, 0.0227, 0.6005], ["O", 0.8416, 0.7939, 0.5202], ["Mg", 0.5435, 0.9026, 0.7216], ["Mg", 0.1666, 0.7147, 0.4377], ["O", 0.5043, 0.4299, 0.2772], ["O", 0.783, 0.0476, 0.488], ["N", 0.2628, 0.2544, 0.6455], ["Mg", 0.5674, 0.5122, 0.64], ["Mg", 0.6338, 0.4806, 0.3376], ["O", 0.9789, 0.7127, 0.8331], ["O", 0.6783, 0.6364, 0.3793], ["Mg", 0.7931, 0.4004, 0.7022], ["Mg", 0.8887, 0.8059, 0.8657], ["Mg", 0.112, 0.049, 0.3046], ["Mg", 0.878, 0.3763, 0.5361], ["Mg", 0.2131, 0.3849, 0.8215], ["Mg", 0.0379, 0.6671, 0.7021], ["Mg", 0.3834, 0.2365, 0.5914], ["O", 0.8732, 0.9825, 0.8861], ["Mg", 0.2272, 0.9125, 0.653], ["Mg", 0.2145, 0.2175, 0.7425], ["Mg", 0.6739, 0.542, 0.2402], ["Mg", 0.2085, 0.2702, 0.3912], ["O", 0.0426, 0.3914, 0.8146], ["Mg", 0.5243, 0.0129, 0.8327], ["Mg", 0.8451, 0.076, 0.4143], ["Mg", 0.2554, 0.7052, 0.7502], ["Mg", 0.4809, 0.9204, 0.3904], ["O", 0.8882, 0.7099, 0.716], ["Mg", 0.6798, 0.6944, 0.7114], ["N", 0.0446, 0.8899, 0.6157], ["Mg", 0.9489, 0.7091, 0.2775], ["O", 0.392, 0.2175, 0.7521], ["O", 0.7086, 0.6834, 0.8899], ["O", 0.4897, 0.7548, 0.4144], ["Mg", 0.1737, 0.3142, 0.5882], ["O", 0.5515, 0.0563, 0.7566], ["Mg", 0.3155, 0.6934, 0.6375], ["O", 0.3759, 0.4447, 0.4044], ["Mg", 0.8242, 0.1851, 0.6225], ["O", 0.3929, 0.0848, 0.6328], ["H", 0.5219, 0.9044, 0.1956], ["H", 0.131, 0.3673, 0.2164], ["H", 0.8376, 0.7659, 0.1964], ["H", 0.3628, 0.8287, 0.2051], ["H", 0.3307, 0.0009, 0.8748], ["H", 0.9683, 0.2957, 0.8145], ["H", 0.8955, 0.4021, 0.9149], ["H", 0.8852, 0.5382, 0.9157]]}, "structure_after_r2scan": {"lattice_angstrom": [[11.424, 0.0, 0.0], [-5.712, 9.894, 0.0], [0.0, 0.0, 26.668]], "sites_fractional": [["W", 0.0989, 0.6847, 0.058], ["Se", 0.7623, 0.3501, 0.9987], ["Se", 0.7658, 0.3527, 0.1227], ["W", 0.265, 0.0196, 0.059], ["Se", 0.9311, 0.6855, 0.9961], ["Se", 0.9357, 0.6859, 0.1213], ["W", 0.0979, 0.1846, 0.0592], ["Se", 0.7644, 0.8528, 0.9998], ["Se", 0.7658, 0.8544, 0.1216], ["W", 0.2659, 0.5188, 0.0592], ["Se", 0.9324, 0.1867, 0.9962], ["Se", 0.9337, 0.1871, 0.1227], ["W", 0.4339, 0.8524, 0.0591], ["Se", 0.0994, 0.5173, 0.9962], ["Se", 0.1, 0.5204, 0.1218], ["W", 0.4332, 0.3518, 0.0602], ["Se", 0.0986, 0.0191, 0.996], ["Se", 0.099, 0.0189, 0.1223], ["W", 0.5972, 0.683, 0.0604], ["Se", 0.2668, 0.3516, 0.9969], ["Se", 0.2649, 0.3516, 0.1219], ["W", 0.7666, 0.0231, 0.0598], ["Se", 0.4335, 0.6853, 0.9964], ["Se", 0.4311, 0.684, 0.122], ["W", 0.5968, 0.1844, 0.0605], ["Se", 0.2672, 0.8533, 0.996], ["Se", 0.2644, 0.8516, 0.1204], ["W", 0.7656, 0.5199, 0.0598], ["Se", 0.4328, 0.1864, 0.9968], ["Se", 0.4301, 0.1837, 0.123], ["W", 0.9343, 0.8527, 0.0594], ["Se", 0.5986, 0.5184, 0.997], ["Se", 0.5997, 0.5182, 0.1234], ["W", 0.9331, 0.3525, 0.0598], ["Se", 0.5995, 0.0206, 0.9965], ["Se", 0.6, 0.0198, 0.1222], ["O", 0.27, 0.3682, 0.518], ["Mg", 0.1591, 0.5489, 0.2897], ["O", 0.0512, 0.0624, 0.7201], ["Mg", 0.5588, 0.5698, 0.4352], ["O", 0.545, 0.3536, 0.8464], ["O", 0.4506, 0.7361, 0.7612], ["Mg", 0.801, 0.3431, 0.2865], ["Mg", 0.298, 0.8086, 0.536], ["Mg", 0.7118, 0.5875, 0.5296], ["Mg", 0.3817, 0.0276, 0.7596], ["O", 0.006, 0.3137, 0.5835], ["O", 0.6617, 0.8487, 0.3011], ["Mg", 0.7558, 0.855, 0.4798], ["O", 0.225, 0.6773, 0.8233], ["Mg", 0.4377, 0.5104, 0.5498], ["O", 0.269, 0.6625, 0.4912], ["Mg", 0.4687, 0.3065, 0.4197], ["Mg", 0.92, 0.9211, 0.5724], ["O", 0.5743, 0.6646, 0.5009], ["Mg", 0.4707, 0.7747, 0.2835], ["O", 0.1948, 0.1955, 0.8216], ["Mg", 0.6476, 0.0843, 0.504], ["Mg", 0.8381, 0.6186, 0.7846], ["Mg", 0.8927, 0.7214, 0.6461], ["Mg", 0.713, 0.3865, 0.6037], ["O", 0.9711, 0.6801, 0.4188], ["N", 0.8969, 0.2704, 0.6941], ["Mg", 0.7334, 0.0486, 0.3062], ["Mg", 0.7803, 0.0643, 0.8617], ["Mg", 0.2533, 0.8689, 0.3335], ["N", 0.205, 0.8584, 0.733], ["O", 0.98, 0.3956, 0.3096], ["Mg", 0.0458, 0.4452, 0.6418], ["O", 0.5516, 0.1576, 0.4568], ["Mg", 0.4655, 0.7526, 0.4865], ["Mg", 0.0092, 0.3761, 0.4159], ["Mg", 0.0752, 0.3979, 0.7389], ["O", 0.5496, 0.2891, 0.359], ["O", 0.1745, 0.8594, 0.5024], ["O", 0.7228, 0.7067, 0.6343], ["Mg", 0.6642, 0.2218, 0.3929], ["O", 0.797, 0.5132, 0.2919], ["Mg", 0.1822, 0.822, 0.8183], ["O", 0.6921, 0.0641, 0.3801], ["O", 0.2804, 0.1617, 0.4292], ["Mg", 0.0276, 0.5435, 0.8376], ["Mg", 0.0005, 0.0631, 0.8273], ["N", 0.5623, 0.422, 0.5707], ["Mg", 0.4448, 0.2305, 0.6819], ["O", 0.6992, 0.1755, 0.8527], ["O", 0.6229, 0.4443, 0.4627], ["Mg", 0.5648, 0.2841, 0.5142], ["O", 0.9252, 0.5481, 0.6395], ["O", 0.7259, 0.8848, 0.7195], ["Mg", 0.8865, 0.0802, 0.7248], ["Mg", 0.2337, 0.1985, 0.4949], ["Mg", 0.7086, 0.8202, 0.7959], ["O", 0.1489, 0.558, 0.3926], ["O", 0.4344, 0.8959, 0.3216], ["O", 0.4931, 0.9154, 0.529], ["Mg", 0.8898, 0.7763, 0.3824], ["Mg", 0.0414, 0.2585, 0.3096], ["Mg", 0.4503, 0.5614, 0.7626], ["Mg", 0.5749, 0.5403, 0.8544], ["Mg", 0.3119, 0.4486, 0.6729], ["O", 0.0081, 0.3529, 0.4874], ["O", 0.9279, 0.0746, 0.2876], ["O", 0.2313, 0.7732, 0.6035], ["Mg", 0.8363, 0.8781, 0.2759], ["O", 0.1072, 0.6894, 0.3038], ["Mg", 0.1765, 0.9848, 0.5538], ["N", 0.2976, 0.5248, 0.5994], ["N", 0.8909, 0.5557, 0.5257], ["O", 0.3517, 0.1382, 0.5272], ["O", 0.2319, 0.2467, 0.3167], ["N", 0.7029, 0.217, 0.5673], ["Mg", 0.3348, 0.5846, 0.384], ["Mg", 0.47, 0.0251, 0.2686], ["O", 0.8637, 0.0189, 0.6188], ["O", 0.1755, 0.4025, 0.2483], ["N", 0.348, 0.0063, 0.8374], ["N", 0.8957, 0.4579, 0.8955], ["O", 0.3459, 0.5933, 0.3099], ["Mg", 0.4139, 0.7107, 0.837], ["Mg", 0.3354, 0.0286, 0.4577], ["Mg", 0.3678, 0.1981, 0.8325], ["Mg", 0.7562, 0.2094, 0.778], ["N", 0.1672, 0.5724, 0.6959], ["O", 0.8224, 0.89, 0.4109], ["O", 0.9792, 0.8596, 0.3188], ["O", 0.842, 0.3888, 0.4001], ["Mg", 0.7183, 0.3524, 0.8547], ["N", 0.7882, 0.4132, 0.7781], ["N", 0.6496, 0.6065, 0.7826], ["O", 0.3993, 0.5321, 0.8401], ["Mg", 0.6923, 0.8627, 0.6436], ["O", 0.2991, 0.041, 0.2922], ["Mg", 0.6986, 0.8276, 0.9048], ["O", 0.8811, 0.1284, 0.7967], ["O", 0.2524, 0.3957, 0.7464], ["N", 0.8265, 0.73, 0.2285], ["O", 0.0305, 0.2286, 0.3887], ["Mg", 0.0262, 0.8885, 0.7443], ["Mg", 0.9644, 0.1801, 0.5214], ["Mg", 0.1865, 0.4836, 0.5215], ["Mg", 0.3425, 0.4327, 0.2829], ["O", 0.5244, 0.8775, 0.6469], ["O", 0.912, 0.8786, 0.8009], ["Mg", 0.9841, 0.5477, 0.3566], ["N", 0.423, 0.8569, 0.2226], ["O", 0.6642, 0.1602, 0.2757], ["Mg", 0.5946, 0.3959, 0.7714], ["Mg", 0.0361, 0.6744, 0.5824], ["O", 0.4993, 0.553, 0.6921], ["O", 0.0731, 0.0901, 0.538], ["Mg", 0.4054, 0.234, 0.3083], ["Mg", 0.981, 0.7467, 0.4892], ["O", 0.635, 0.3787, 0.6724], ["Mg", 0.8194, 0.5005, 0.4491], ["O", 0.3078, 0.8884, 0.4081], ["Mg", 0.658, 0.7907, 0.3694], ["N", 0.6016, 0.8749, 0.8539], ["Mg", 0.0823, 0.0686, 0.6489], ["Mg", 0.527, 0.022, 0.6008], ["O", 0.8515, 0.7895, 0.5184], ["Mg", 0.5582, 0.8993, 0.7225], ["Mg", 0.178, 0.7118, 0.4369], ["O", 0.5106, 0.4262, 0.2757], ["O", 0.7965, 0.046, 0.4872], ["N", 0.2712, 0.2486, 0.6453], ["Mg", 0.5808, 0.5099, 0.639], ["Mg", 0.6416, 0.4769, 0.3361], ["O", 0.9915, 0.7036, 0.8346], ["O", 0.6884, 0.6345, 0.3768], ["Mg", 0.8042, 0.3944, 0.7029], ["Mg", 0.9, 0.7943, 0.8666], ["Mg", 0.1184, 0.0467, 0.3018], ["Mg", 0.8919, 0.3748, 0.5358], ["Mg", 0.2277, 0.3822, 0.8227], ["Mg", 0.0543, 0.6655, 0.702], ["Mg", 0.3939, 0.2327, 0.5912], ["O", 0.8865, 0.9803, 0.8896], ["Mg", 0.2387, 0.9123, 0.6528], ["Mg", 0.2256, 0.2131, 0.743], ["Mg", 0.6802, 0.5408, 0.2393], ["Mg", 0.2183, 0.267, 0.39], ["O", 0.0574, 0.3891, 0.8155], ["Mg", 0.5355, 0.0097, 0.8348], ["Mg", 0.8543, 0.0741, 0.4124], ["Mg", 0.2712, 0.7022, 0.7509], ["Mg", 0.4916, 0.9196, 0.3892], ["O", 0.9016, 0.706, 0.7169], ["Mg", 0.694, 0.6867, 0.7128], ["N", 0.0561, 0.884, 0.6148], ["Mg", 0.9564, 0.7062, 0.2754], ["O", 0.4049, 0.2145, 0.7528], ["O", 0.7227, 0.6765, 0.8955], ["O", 0.5002, 0.7535, 0.4124], ["Mg", 0.1899, 0.3168, 0.5889], ["O", 0.5647, 0.0507, 0.7589], ["Mg", 0.3304, 0.6927, 0.637], ["O", 0.3876, 0.4417, 0.4024], ["Mg", 0.8428, 0.1825, 0.6228], ["O", 0.4069, 0.0836, 0.6327], ["H", 0.4612, 0.8628, 0.1879], ["H", 0.1323, 0.3585, 0.2176], ["H", 0.841, 0.7692, 0.1936], ["H", 0.321, 0.8078, 0.2172], ["H", 0.3393, 0.995, 0.8756], ["H", 0.9827, 0.2937, 0.8159], ["H", 0.9035, 0.3884, 0.9168], ["H", 0.9046, 0.5316, 0.9191]]}, "definitions": "The barrier for holes is the channel's valence edge less the insulator's, and that for electrons is the insulator's conduction edge less the channel's. By our own rule, the glass's valence edge passes over one filled level for every 20 anions, which in oxides usually puts it 0.2 to 0.7 eV under the highest, and with nitrogen can put it further. Its conduction edge passes over up to as many empty levels that are spread over fewer than ten atoms.", "run_times": ["r²SCAN and HSE06 on the channel in our DFT code, 2 runs (3 to 12 atoms): 24 to 45 s each on 16 vCPUs (AMD EPYC, Intel Xeon).", "melt, quench and vibrations of the glass with PET-MAD, 6 runs (136 atoms): 2,658 to 3,147 s each on 4 vCPUs (AMD EPYC).", "r²SCAN relaxation of the glass in our DFT code, 6 runs (136 atoms): 67 to 724 s each on 16 vCPUs (AMD EPYC, Intel Xeon).", "levels of the glass in our DFT code, once with HSE06 and twice with dielectric-dependent PBE0, 6 runs (136 atoms): 313 to 885 s each on 16 vCPUs (AMD EPYC, Intel Xeon).", "melt and quench of the film with PET-MAD, 16 runs (172 atoms): 2,345 to 2,972 s each on 4 vCPUs (AMD EPYC).", "relaxation of the sheet on the film with PET-MAD and D3, 16 runs (208 atoms): 515 to 872 s each on 4 vCPUs (AMD EPYC).", "r²SCAN+rVV10 relaxation of the stack in our DFT code, 16 runs (208 atoms): 94 to 367 s each on 16 vCPUs (AMD EPYC, Intel Xeon)."]}